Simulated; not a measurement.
{"formula": "Ca3MnN4", "space_group": "Pnma", "property": "band gap", "method": {"name": "HSE06, without phonons or spin–orbit coupling", "program": "dft", "known_error": "In our tests on 44 magnetic insulators of 3d metals, HSE06 missed the measured gap, mostly an edge of absorption, by 0.7 eV on average, and was usually too wide."}, "notes": ["The least direct gap is taken within one spin.", "HSE06's band edges were sought on its k-mesh, at points where the ground state's bands lie at or near their edges, and where its own levels pointed to a narrower gap. So a place that symmetry doesn't fix is usually taken from those bands, and is only rough.", "HSE06 can hold up moments and open a false gap in a compound that is really a metal, as many with one d electron or a mixed valence are.", "Coordinates of k are in the reciprocal axes of the conventional cell.", "The remaining notes are on the crystal's structure and ground state.", "r²SCAN can give a metal moments that are too large, or that the real one lacks, and can choose the wrong order."], "caution": "The crystal's structure or ground state is in some doubt; see the notes after the results.", "structure": {"cell": {"a": 7.02, "b": 8.268, "c": 7.37}, "sites": [["Ca", "4c", 0.1461, 0.25, 0.0547], ["Ca", "8d", 0.0572, 0.5436, 0.2825], ["Mn", "4c", 0.2154, 0.25, 0.509], ["N", "4c", 0.192, 0.25, 0.7449], ["N", "4c", 0.4921, 0.25, 0.0861], ["N", "8d", 0.1685, 0.5747, 0.953]], "relaxed_in": "r²SCAN", "starting_structure": "a calculated one from the Alexandria database"}, "values": {"band_gap_eV": 0.84, "gap_type": "indirect", "valence_top_at": "Γ", "conduction_bottom_at": "near k = (0, 0.28, 0)", "least_direct_gap_eV": 0.88, "least_direct_gap_at": "near k = (0, 0.17, 0)", "sizes_of_the_largest_moments_within_atomic_spheres_μB": {"Mn": 0.89}}, "ground_state": {"method": "r²SCAN", "program": "dft", "energy_above_hull_meV_per_atom": 31, "band_gap_eV": 0.0, "magnetic_order": "ferromagnetic"}, "notes_on_the_results": {"notes": ["At their nearest, the two edges' k-points lie 0.21 Å⁻¹ apart.", "Both edges belong to the majority spin.", "The structure was relaxed as a metal's, since r²SCAN leaves it no gap.", "The remaining notes are on the crystal's structure and ground state.", "Without a U, r²SCAN may turn an insulating nitride with moments into a metal: in our tests HSE06 opened a gap of over 0.3 eV in 12 of 40 such metals."]}, "run_times": {"this_property": ["HSE06 single point with band energies, 4 runs (32 atoms, 36 k-points, spin-polarised): from 73 s (bands at 4 k-points) to 1.8 min (bands at 12 k-points) on 32 vCPUs (AMD EPYC), summing to 6.0 min.", "PBEsol+U single point, 4 runs (32 atoms, 8 k-points, spin-polarised): 13 to 24 s each on 4 vCPUs (AMD EPYC), summing to 75 s.", "PBEsol+U search for the lowest filling of the orbitals (32 atoms, 8 k-points, spin-polarised, light settings): 5.9 min on 4 vCPUs (AMD EPYC).", "Together these used 3.7 vCPU-hours."]}}